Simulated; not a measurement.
{"formula": "C5H8IN3", "space_group": "P2_1/c", "property": "orbital make-up of the electronic states", "method": {"name": "r²SCAN+rVV10, with Löwdin's projections of the states", "program": "our DFT code", "known_error": "In our tests on 61 crystals, our DFT code and VASP agreed within 0.05 eV on a centre and 1 point on a share nine times in ten, but another choice of orbitals often changes a share by 10 to 60% of itself, and typically moves a centre by 0.1 eV, or by 0.3 for an early metal's d and 0.7 for a metal's p."}, "notes": ["Our DFT code projects the states on free atoms' orbitals, made orthogonal by Löwdin's method, and our own script averages over energy, so counts and shares are approximate.", "A shell's centre is the mean energy of the middle 80% of its filled states, over all its element's atoms, and its marks are the means around their 10% and 90% points. Its count includes its share of the bonds, so a formally empty shell has one too.", "What a shell has below the lowest energy that is counted, as in the 2s bands of N, O and F, is left out, so its count can be short.", "Energies are from the valence-band top, and states are counted down to −12 eV. A shell may have gaps between its marks, so its centre is a mean and needn't be a level. Weight in a distant band can pull a mark far out, and the centre too.", "The shares of the highest filled and the lowest empty state are means over any states that are degenerate with them. Those within 0.3 eV can differ, since a flatter band nearby can outweigh that state.", "The rest of the states lies in shells that aren't named, such as most elements' outer s, or in no orbital, as between the atoms.", "These states are calculated without spin–orbit coupling, which would split I 5p.", "The remaining notes are on the crystal's structure and ground state.", "In a crystal of molecules, the gap in r²SCAN+rVV10 was typically 35 to 45% narrower than by G₀W₀ in our tests.", "With spin–orbit coupling a gap in r²SCAN+rVV10 is usually too narrow, so it needn't be nearer the real one than the gap without."], "structure": {"cell": {"a": 6.882, "b": 13.16, "c": 10.755, "beta": 129.46}, "sites": [["C", "4e", 0.0536, 0.1154, 0.3094], ["C", "4e", 0.0729, 0.5975, 0.1325], ["C", "4e", 0.1023, 0.2461, 0.5195], ["C", "4e", 0.1719, 0.648, 0.96], ["C", "4e", 0.2205, 0.2365, 0.9517], ["H", "4e", 0.037, 0.0619, 0.2262], ["H", "4e", 0.0339, 0.6247, 0.8345], ["H", "4e", 0.1297, 0.206, 0.1111], ["H", "4e", 0.2, 0.5345, 0.1681], ["H", "4e", 0.2602, 0.7189, 0.9674], ["H", "4e", 0.3136, 0.5892, 0.0298], ["H", "4e", 0.3522, 0.0949, 0.0515], ["H", "4e", 0.4329, 0.1379, 0.9359], ["N", "4e", 0.0432, 0.6649, 0.0266], ["N", "4e", 0.1968, 0.1971, 0.3484], ["N", "4e", 0.358, 0.1523, 0.9908], ["I", "4e", 0.3651, 0.5794, 0.697]], "relaxed_in": "r²SCAN+rVV10", "starting_structure": "a measured one from the Crystallography Open Database"}, "values": {"filled_shells": {"C 2p": {"electrons_per_atom": 2.6, "centre_eV": -6.09, "lower_mark_eV": -9.4, "upper_mark_eV": -2.1}, "H 1s": {"electrons_per_atom": 0.6, "centre_eV": -6.69, "lower_mark_eV": -9.6, "upper_mark_eV": -4.3}, "N 2p": {"electrons_per_atom": 3.3, "centre_eV": -5.42, "lower_mark_eV": -9.3, "upper_mark_eV": -1.2}, "I 5p": {"electrons_per_atom": 5.7, "centre_eV": -0.48, "lower_mark_eV": -0.8, "upper_mark_eV": -0.1}}, "shares_within_0.3_eV_of_the_valence_band_top_percent": {"I 5p": 78, "C 2p": 11, "N 2p": 9, "H 1s": 1, "the rest": 1}, "shares_within_0.3_eV_of_the_conduction_band_bottom_percent": {"C 2p": 45, "N 2p": 45, "I 5p": 3, "H 1s": 3, "the rest": 4}, "shares_of_the_highest_filled_state_percent": {"I 5p": 68, "N 2p": 17, "C 2p": 14, "the rest": 1}, "shares_of_the_lowest_empty_state_percent": {"C 2p": 45, "N 2p": 45, "I 5p": 4, "H 1s": 3, "the rest": 3}}, "ground_state": {"method": "r²SCAN+rVV10", "program": "our DFT code", "energy_above_hull_meV_per_atom": 190, "magnetic_order": "none"}, "run_times": {"this_property": ["Our DFT code, r²SCAN+rVV10 single point with density of states (68 atoms, 36 k-points, 280-point k-mesh for the density of states): 83 s on 16 vCPUs (AMD EPYC)."]}}